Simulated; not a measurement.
{"formula": "Gd2MoO3(SeO3)3", "space_group": "P-1", "property": "Bader charges", "method": {"name": "r²SCAN, with Bader's analysis of the density", "program": "our DFT code", "known_error": "In our tests on over 100 crystals, our DFT code's and VASP's mean charges of an element differed by 0.01 e in the median, and by about 0.3 e at most, in perchlorates, where our DFT code's match a calculation with all the electrons."}, "notes": ["Sites are numbered by element in the order of the structure's list, and are given only where an element's atoms differ by 0.05 e or more.", "A Bader charge is not an oxidation state: in a salt it's usually smaller, and in an alloy it also counts how the atoms share the space.", "Our own script averages the atoms' charges, and gives any maximum of the density on a bond between two like atoms of a non-metal or metalloid to those atoms.", "The remaining notes are on the crystal's structure and ground state.", "In a wide-gap oxide of Ti, V, Nb, Ta, Mo or W, the gap in r²SCAN is typically 0 to 15% below the measured edge of absorption, by our tests.", "r²SCAN can choose the wrong magnetic order, or give one to a crystal that really has none."], "caution": "The crystal's structure or ground state is in some doubt; see the notes after the results.", "structure": {"cell": {"a": 6.574, "b": 7.137, "c": 10.891, "alpha": 85.13, "beta": 73.03, "gamma": 86.4}, "sites": [["Gd", "2i", 0.2043, 0.1802, 0.1668], ["Gd", "2i", 0.2684, 0.3601, 0.4897], ["Mo", "2i", 0.2787, 0.1093, 0.7927], ["Se", "2i", 0.2016, 0.6602, 0.2168], ["Se", "2i", 0.2116, 0.8601, 0.5078], ["Se", "2i", 0.3398, 0.6411, 0.8592], ["O", "2i", 0.0393, 0.1901, 0.3933], ["O", "2i", 0.0573, 0.8694, 0.1972], ["O", "2i", 0.0835, 0.601, 0.3803], ["O", "2i", 0.1005, 0.4997, 0.15], ["O", "2i", 0.1788, 0.8315, 0.8208], ["O", "2i", 0.2139, 0.1682, 0.9517], ["O", "2i", 0.2808, 0.0364, 0.5842], ["O", "2i", 0.307, 0.3254, 0.7008], ["O", "2i", 0.3557, 0.6638, 0.5416], ["O", "2i", 0.4306, 0.3457, 0.2677], ["O", "2i", 0.4444, 0.7326, 0.9629], ["O", "2i", 0.455, 0.9735, 0.2345]], "relaxed_in": "r²SCAN", "starting_structure": "a measured one from the Crystallography Open Database"}, "values": {"mean_charges_e": {"Gd": 2.28, "Mo": 2.79, "Se": 2.1, "O": -1.14}, "charges_of_unlike_sites_e": {"O1": -1.2, "O2": -1.18, "O3": -1.21, "O4": -1.16, "O5": -1.16, "O6": -0.99, "O7": -1.19, "O8": -1.0, "O9": -1.2, "O10": -1.2, "O11": -1.15, "O12": -1.03}, "mean_basin_volumes_Å3": {"Gd": 14.2, "Mo": 9.2, "Se": 13.5, "O": 13.8}}, "ground_state": {"method": "r²SCAN", "program": "our DFT code", "energy_above_hull_meV_per_atom": 0, "magnetic_order": "antiferromagnetic", "kind_of_order_is_decided_in_this_method": false}, "notes_on_the_results": {"notes": ["The remaining notes are on the crystal's structure and ground state.", "The magnetic order is undecided, since the lowest states are too close to rank with confidence."]}, "run_times": {"this_property": ["Our DFT code, r²SCAN single point with Bader charges (36 atoms, 90 k-points, spin-polarised): 4.3 min on 16 vCPUs (AMD EPYC)."]}}